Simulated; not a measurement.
{"formula": "TiCo", "space_group": "Pm-3m", "property": "magnetic moments under pressure", "method": {"name": "r²SCAN, from cells of slightly less and more volume with the shape and atoms relaxed, at 0 K", "program": "dft", "known_error": "In our tests of r²SCAN on three strongly magnetic metals, the net moment's fall with pressure was within 12% of the measured one in two of them, but three times too small in YFe₂, and in 29 crystals whose d ln m/d ln V was 1 or more, another meta-GGA found no magnetic order in half, and typically differed by a factor of two in the rest."}, "notes": ["The remaining notes are on the crystal's structure and ground state.", "r²SCAN can give a metal moments that are too large, or that the real one lacks, and can choose the wrong order."], "caution": "Some of these results are doubtful; see the notes after them.", "structure": {"cell": {"a": 2.988}, "sites": [["Ti", "1a", 0, 0, 0], ["Co", "1b", 0.5, 0.5, 0.5]], "relaxed_in": "r²SCAN", "starting_structure": "a calculated one from the Alexandria database"}, "values": {"log_moment_slope_with_log_volume": 2.09, "hydrostatic_bulk_modulus_GPa": 160}, "measured": ["The measured bulk modulus is 154 GPa, by rectangular parallelepiped resonance (quoted by Bioud et al., Physics of the Solid State, 2025).", "Crystals usually soften as they warm, so a modulus that is measured at room temperature tends to lie below the true one at 0 K."], "ground_state": {"method": "r²SCAN", "program": "dft", "energy_above_hull_meV_per_atom": 0, "magnetic_order": "ferromagnetic", "kind_of_order_is_decided_in_this_method": false}, "notes_on_the_results": {"notes": ["With 2% less and more volume (steps of 0.02 in ln V), and the shape and atoms relaxed, in the same magnetic order, the pressure changes by +3.34 and −3.06 GPa, which is a bulk modulus of 160 GPa.", "The integral of the spin density's size, which is 0.97 μB per atom, changes by −4.19% when squeezed and by +4.18% when stretched, so d ln m/d ln V is 2.09. The net moment changes by +0.001 and 0.000 μB per formula unit.", "Its elastic constants didn't settle whether the structure is mechanically stable, and these results are for it with its symmetry kept.", "The remaining notes are on the crystal's structure and ground state.", "The crystal's relaxation began in space group Cmcm with 8 atoms in the primitive cell, and ended within 0.03 Å of the higher symmetry of space group Pm-3m.", "The magnetic order is undecided, since an order that lay near or below parallel spins in rougher runs has no final run on this structure."]}, "run_times": {"this_property": ["r²SCAN relaxation in a fixed cell, 7 runs (16 atoms, 420 k-points, spin-polarised, 1 step): 41 s to 2.4 min each on 16 vCPUs (Intel Xeon), summing to 11 min."]}}